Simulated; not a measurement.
{"formula": "MoS2", "space_group": "R3m", "property": "point defect", "of": {"defect": "P on S's site", "site": ["S", "3a", 0, 0, 0.417]}, "method": {"name": "HSE06 supercell at one k-point, with the atoms relaxed from where r²SCAN+rVV10 left them after a search in PBEsol, and corrected for its size, with r²SCAN+rVV10's changes of energy in a larger supercell of 96 atoms", "program": "VASP 6.6.1, with our DFT code for the band gap and the permittivities, our DFT code for the step to the valence-band top and the gap's change on relaxing, and pydefect 0.10.1 for the correction", "known_error": "Only two deep acceptors' levels were checked, which were 0.06 and 0.13 eV deeper than measured; those tests had no larger supercell and no relaxation in the hybrid. Any check of this hybrid's levels against measurement, here or in the notes, used r²SCAN's step from the supercell's highest filled level to the valence-band top. None was repeated with the hybrid's own step, which is used here. That step is calculated in our DFT code, and is taken to be the same in VASP."}, "notes": ["Only the nearest neighbours are listed, so longer bonds may be left out. An element's sites are numbered in the order in which the structure lists them."], "caution": "Some of these results are doubtful; see the notes after them.", "values": {"host_band_gap_eV": 1.28, "stable_charges": [0, -1], "transition_levels": [{"charges": "0/-1", "above_valence_band_eV": null, "below_conduction_band_eV": null}]}, "structure": {"cell": {"a": 3.175, "c": 18.582}, "sites": [["Mo", "3a", 0, 0, 0], ["S", "3a", 0, 0, 0.2497], ["S", "3a", 0, 0, 0.417]], "relaxed_in": "r²SCAN+rVV10", "starting_structure": "a measured one from the Crystallography Open Database"}, "ground_state": {"method": "r²SCAN+rVV10", "program": "our DFT code", "energy_above_hull_meV_per_atom": 0, "magnetic_order": "none"}, "notes_on_the_results": {"notes": ["Charges from +1 to −1 were calculated, in a supercell of 48 atoms whose images lie 9.6 Å apart. There, at one mean-value k-point, away from Γ, VASP relaxed 16 defect structures with PBEsol, and then, with r²SCAN+rVV10, the best at each charge that the defect held. A relaxation stops, often at its first step in the second functional, once it is predicted to gain under 4 meV more in the first or 8 meV in the second, and that gain is counted. One that runs out of steps may have up to 50 meV left. The size correction (after Kumagai and Oba) uses a static permittivity of 5.9 to 15.0 by axis. Each of two sites of S had its own search through the charges. The numbers here are for the site S2, on which the defect costs least in r²SCAN+rVV10, to within 0.05 eV, at a charge of −1.", "VASP then relaxed the perfect cell and three of the defect's structures in HSE06, on the same lattice but without dispersion forces. The perfect cell's atoms moved by up to 0.02 Å, which gained 0.16 eV, and the defect's structures were given the same moves beforehand. The valence-band top is the perfect cell's highest level, moved by HSE06's own step from its k-point to the true top. The gap of 1.28 eV is HSE06's by our DFT code on r²SCAN's structure, less the 0.14 eV by which relaxing narrowed it in the crystal's own cell. The step from the perfect cell's highest filled level to the valence-band top is 0.59 eV, by two HSE06 runs in our DFT code: the relaxed perfect supercell at its one k-point, and the crystal's own cell on a k-mesh, with its atoms given that part of the supercell's moves which keeps the crystal's symmetry. Having only one k-point shifts that level, usually downwards through the exact exchange, and counting the step from it cancels that error.", "A carrier is widely spread in the hybrid. In so small a cell its exchange with itself and the size correction then make its level too deep, so that isn't settled. In our tests such acceptors came out 0.15 to 0.35 eV deeper than measured.", "With r²SCAN+rVV10, VASP also relaxed the states that are stable or nearly so in a larger supercell, of 96 atoms whose images lie 12.7 Å apart, and corrected them likewise. That changed their energies by −0.16 eV at 0 and +0.03 eV at −1. HSE06 wasn't run in that cell, and its energies at those charges are given the same changes.", "As the Fermi level rises through the gap, the defect's charge goes from 0 to −1. (0/−1) isn't settled, and came out 0.11 eV above the valence-band top and 1.18 eV below the conduction-band bottom. No positive state was found to be stable in the gap.", "Counting from the valence-band top, the study from r²SCAN+rVV10's energies, in HSE06's gap of 1.42 eV on r²SCAN's structure, has (0/−1) shallow, about 0.083 eV from the valence-band top by a hydrogen-like model.", "At a charge of −1, it has 3 Mo at 2.44 Å, where S had 3 Mo at 2.39 Å. At a charge of 0, with one unpaired electron and 46% of the atoms' spin on one P and three Mo, it has 3 Mo at 2.40 Å, where S had 3 Mo at 2.39 Å.", "The defect's own relaxation in HSE06 gained 0.00 eV at +1, 0.01 eV at 0 and 0.00 eV at −1. At a charge of 0 a carrier has a wide orbital, which in so small a cell gains up to 0.15 eV too much by exchange with itself, so it may be bound that much less.", "The levels on the other site are only for information, and are from r²SCAN+rVV10's energies in the first supercell, counted from HSE06's valence-band top. On S1 it costs as much in mid-gap, and has (0/−1) shallow, about 0.083 eV from the valence-band top by a hydrogen-like model.", "The remaining notes are on the crystal's structure and ground state.", "At its size, the gap in r²SCAN+rVV10 is typically 20 to 40% too narrow, by our tests, and can be under half the real one."]}, "run_times": {"this_property": ["Our DFT code, r²SCAN single point, 2 runs (3 atoms): 2 s (196 k-points) and 3 s (722 k-points) on 4 vCPUs (AMD EPYC).", "Our DFT code, r²SCAN single point with band energies, 3 runs (3 atoms): from 6 s (196 k-points, bands at 38 k-points) to 9 s (196 k-points, bands at 151 k-points) on 4 vCPUs (AMD EPYC), summing to 23 s.", "Our DFT code, HSE06 single point with band energies (3 atoms, 432 k-points, bands at 2 k-points): 18 s on 16 vCPUs (AMD EPYC).", "Our DFT code, r²SCAN DFPT Γ-point phonons, permittivity and Born charges with their ground state (3 atoms, 338 k-points, further k-points of its own for the field's response): 28 s on 4 vCPUs (AMD EPYC).", "pydefect, finite-size charge corrections, 19 runs: 2 to 5 s each on 4 vCPUs, summing to 41 s.", "Our DFT code, HSE06 single point of the perfect supercell for the step to the valence-band top (48 atoms, 1 k-point): 14 s on 16 vCPUs (Intel Xeon).", "Our DFT code, HSE06 single point with band edges, on the relaxed atoms, for the step to the valence-band top (3 atoms, 324 k-points): 12 s on 16 vCPUs (Intel Xeon).", "Our DFT code, HSE06 single point with band edges for the step to the valence-band top (3 atoms, 324 k-points): 8 s on 16 vCPUs (Intel Xeon).", "Its runs, timed or not, include those on the perfect crystal, and the semilocal search for the defect's structures."]}}